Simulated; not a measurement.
{"formula": "NbCoRuZn", "space_group": "F-43m", "property": "surface energy and work function", "of": {"face": "(1 0 0)", "termination": "half a plane of CoRu, with NbZn at 1.51 Å beneath it as cut"}, "method": {"name": "r²SCAN on a slab", "program": "dft", "known_error": "In our r²SCAN tests on four faces of Fe and Ni, work functions were 0.25 to 1.0 eV too low, and Fe's mean surface energy matched measurement; other magnets' are untested."}, "notes": ["The slab was started in the crystal's magnetic order, and no other was tried at the face.", "The surface stress is rough: in our test on one face of a metal, it went from 0.8 to 1.9 N/m with the mesh and the thickness.", "The moments are sizes, for each element's outermost atoms, however deep those lie. Each is within a sphere whose radius is about 0.4 of its atom's shortest bond, so a change in that bond at the face changes the value by that alone.", "The cut leaves half of one plane on each side, and a face that ends in a whole plane can have very different values.", "The cut breaks 21.9 Co–Ru (3.01 to 3.02 Å), 11.0 Co–Zn (2.61 Å), 11.0 Nb–Co (2.61 Å), 11.0 Nb–Ru (2.61 Å), 11.0 Nb–Zn (3.01 Å) and 11.0 Ru–Zn (2.61 Å) bonds per nm², for the two new faces together.", "The slab is bare and stoichiometric. A learned potential (PET-OMat) chose its cut and starting positions, from which r²SCAN relaxed it. A reconstruction may have been missed, and no other thickness was tried.", "The remaining notes are on the crystal's structure and ground state.", "r²SCAN puts the magnetic metals Cr, Fe and Co too low in energy beside many of their compounds, so one that has been made can seem unstable, most of all where that element is among its competing phases.", "r²SCAN can give a metal moments that are too large, or that the real one lacks, and can choose the wrong order."], "values": {"surface_energy_J_per_m2": 2.74, "work_function_eV": 4.0, "tensile_surface_stress_averaged_over_directions_N_per_m": 2.3, "outer_atoms_move_out_from_slab_middle_A": {"Co": -0.2, "Ru": -0.19}, "moment_within_spheres_of_topmost_atoms_μB": {"Co": 1.76}, "their_moment_within_spheres_in_the_crystal_μB": {"Co": 0.95}}, "structure": {"cell": {"a": 6.033}, "sites": [["Nb", "4a", 0, 0, 0], ["Co", "4c", 0.25, 0.25, 0.25], ["Ru", "4d", 0.75, 0.75, 0.75], ["Zn", "4b", 0.5, 0.5, 0.5]], "relaxed_in": "r²SCAN", "starting_structure": "a calculated one from the Open Quantum Materials Database", "slab": {"atoms": 32, "thickness_A": 12.0, "surface_cell": {"a": 6.04, "b": 6.04, "gamma": 90.0}}}, "ground_state": {"method": "r²SCAN", "program": "dft", "energy_above_hull_meV_per_atom": 25, "magnetic_order": "antiferromagnetic"}, "notes_on_the_results": {"notes": ["Another cut of this face gives 2.76 J/m², as the mean of its two sides.", "Another cut of this face gives 2.89 J/m²."]}, "run_times": {"this_property": ["The learned potential PET-OMat, first guess at the structure, which DFT may not use (8 atoms): 9 s on 4 vCPUs (AMD EPYC).", "The learned potential PET-OMat, screening and relaxations of candidate slabs, 3 runs (at most 96 atoms): from 30 s (1 face) to 76 s (8 faces) on 16 vCPUs, summing to 2.3 min.", "r²SCAN relaxation in a fixed cell, 6 runs (spin-polarised, cell with vacuum): from 46 s (16 atoms, 81 k-points, 5 steps) to 5.2 min (24 atoms, 45 k-points, 7 steps) on 16 vCPUs, summing to 19 min.", "r²SCAN single point, 10 runs (spin-polarised): from 34 s (8 atoms, 1,859 k-points) to 4.6 min (32 atoms, 81 k-points, cell with vacuum) on 16 vCPUs, summing to 23 min.", "Together these used 12 vCPU-hours.", "These runs were for 6 cuts of its faces together."]}}